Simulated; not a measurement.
{"formula": "YRh2Al", "space_group": "Fm-3m", "property": "relaxed structure and formation energy", "method": {"name": "r²SCAN", "program": "dft", "known_error": "On alloys and other crystals with few anions or none in our tests, it missed measured formation enthalpies by 0.05 eV per atom and volumes by 1.5% on average. Its competing phases and elements may have used any of our builds. Put on one zero, their energies agreed within 0.13 meV per atom in nine of ten, but about one magnetic run in fifty ended in another state."}, "notes": ["A learned potential took the relaxation's first steps, and DFT finished it. No distortion of lower symmetry was looked for, except any that an order of spins or orbitals brings, so the crystal may be unstable against one.", "The hull is built from a list of measured and predicted phases of these elements, in the same method. Most of those were relaxed by a learned potential and then loosely by DFT, which in a few left the potential's cell as it was.", "In our tests the cohesive energies of 22 transition metals missed by 0.4 eV per atom on average, and a compound carries its elements' errors in proportion.", "The states at the Fermi level are averaged over about 0.1 eV.", "The formation energy is relative to hcp Y (ferromagnetic in r²SCAN, unlike the real metal; the moments lower that metal by about 40 meV per Y atom), fcc Rh and fcc Al.", "Our list of phases has no other structure of this formula, so none was compared."], "values": {"formation_energy_eV_per_atom": -0.923, "energy_above_hull_meV_per_atom": 97, "cohesive_energy_eV_per_atom": 5.57, "band_gap_eV": 0.0, "states_at_fermi_level_per_eV_per_atom": 0.18, "unenhanced_sommerfeld_coefficient_mJ_per_K2_per_mol_of_atoms": 0.42, "density_g_per_cm3": 8.08, "volume_Å3_per_atom": 16.52, "magnetic_order": "none", "dimensions_of_bonding": 3, "is_polar": false, "nearest_neighbours_Å": {"Rh–Al": 2.78, "Y–Rh": 2.78}, "neighbours": {"Y": "8 Rh at 2.78 Å and 6 Al at 3.21 Å", "Rh": "4 Y at 2.78 Å, 4 Al at 2.78 Å and 6 Rh at 3.21 Å", "Al": "8 Rh at 2.78 Å and 6 Y at 3.21 Å"}, "lowest_mixture_of_other_formulas": [{"formula": "RhAl", "space_group": "Pm-3m", "share_of_atoms": 0.5, "formation_energy_eV_per_atom": -1.167, "structure_is_from": "the Materials Project"}, {"formula": "YRh", "space_group": "Pm-3m", "share_of_atoms": 0.5, "formation_energy_eV_per_atom": -0.874, "structure_is_from": "the Materials Project"}], "energy_above_that_mixture_meV_per_atom": 97}, "structure": {"cell": {"a": 6.418}, "sites": [["Y", "4a", 0, 0, 0], ["Rh", "8c", 0.25, 0.25, 0.25], ["Al", "4b", 0.5, 0.5, 0.5]], "relaxed_in": "r²SCAN", "before_relaxation": {"source": "a calculated one from the Open Quantum Materials Database", "space_group": "Fm-3m", "cell": {"a": 6.467}, "sites": [["Y", "4a", 0, 0, 0], ["Rh", "8c", 0.25, 0.25, 0.25], ["Al", "4b", 0.5, 0.5, 0.5]]}}, "notes_on_the_results": {"notes": ["The relaxed crystal is itself among the listed phases, one built by analogy with a form of YRh₂Ga.", "No lower state came from starting with parallel spins.", "It has no gap, as the valence and conduction bands overlap, by at least 0.66 eV."]}, "run_times": {"relaxation_and_ground_state": ["The learned potential PET-MAD, first guess at the structure, which DFT may not use (4 atoms): 10 s on 4 vCPUs (AMD EPYC).", "r²SCAN single point, 4 runs (4 atoms): from 5 s (5×5×5 k-mesh, spin-polarised) to 11 s (8×8×8 k-mesh, spin-polarised, light settings) on 4 vCPUs (Intel Xeon), summing to 27 s.", "r²SCAN relaxation, 2 runs (4 atoms): 5 s (8×8×8 k-mesh, 4 steps) and 17 s (15×15×15 k-mesh, 5 steps) on 4 vCPUs (Intel Xeon).", "r²SCAN single point with band energies, 3 runs (4 atoms, 9×9×9 k-mesh): from 5 s (bands at 9 k-points) to 11 s (bands at 346 k-points) on 4 vCPUs (Intel Xeon), summing to 23 s.", "Together these used 5.5 vCPU-minutes."]}}